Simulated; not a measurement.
{"formula": "CsSnPS4", "space_group": "Pnma", "property": "electric field gradients and quadrupole couplings", "method": {"name": "r²SCAN+rVV10", "program": "dft", "known_error": "In our tests on 74 crystals, 83 quadrupole couplings of various elements lay typically 10% from the measured ones, and within 25% four times in five, though small ones can be far off."}, "notes": ["The gradients are for atoms at rest. Vzz is the tensor's principal value of largest size. A coupling is the size of eQVzz/h, for the isotope's tabulated quadrupole moment Q (Stone, IAEA, INDC(NDS)-0833, 2021). A site's number counts its element's sites in the structure's order.", "Spin–orbit coupling is left out, which can move the gradients at and beside Sn. In our tests it moved some heavy elements' by next to nothing, and Bi's in Bi₂Se₃ by over half.", "The remaining notes are on the crystal's structure and ground state.", "The gap in r²SCAN+rVV10 is typically 20 to 30% too narrow, by our tests."], "caution": "Some of these results are doubtful; see the notes after them.", "structure": {"cell": {"a": 18.311, "b": 6.667, "c": 6.194}, "sites": [["Cs", "4c", 0.204, 0.25, 0.1156], ["Sn", "4c", 0.5009, 0.25, 0.7867], ["P", "4c", 0.4043, 0.25, 0.3093], ["S", "4c", 0.0169, 0.25, 0.1445], ["S", "4c", 0.3522, 0.25, 0.5955], ["S", "8d", 0.1217, 0.4992, 0.6351]], "relaxed_in": "r²SCAN+rVV10", "starting_structure": "a calculated one from the Materials Project"}, "values": {"sites": {"Cs": {"Vzz_1e21_V_per_m2": 6.34, "asymmetry": 0.75, "isotope": "133Cs", "quadrupole_coupling_size_MHz": 0.526, "highest_NQR_line_MHz": 0.106}, "Sn": {"Vzz_1e21_V_per_m2": 10.1, "asymmetry": 0.51}, "P": {"Vzz_1e21_V_per_m2": -1.47, "asymmetry": 0.9}, "S1": {"Vzz_1e21_V_per_m2": 14.9, "asymmetry": 0.6, "Vzz_axis": "towards a neighbouring P", "isotope": "33S", "quadrupole_coupling_size_MHz": 25.1, "highest_NQR_line_MHz": 13.3}, "S2": {"Vzz_1e21_V_per_m2": 17.9, "asymmetry": 0.35, "Vzz_axis": "towards a neighbouring P", "isotope": "33S", "quadrupole_coupling_size_MHz": 30.0, "highest_NQR_line_MHz": 15.3}, "S3": {"Vzz_1e21_V_per_m2": 16.8, "asymmetry": 0.46, "Vzz_axis": "towards a neighbouring P", "isotope": "33S", "quadrupole_coupling_size_MHz": 28.2, "highest_NQR_line_MHz": 14.6}}}, "ground_state": {"method": "r²SCAN+rVV10", "program": "dft", "energy_above_hull_meV_per_atom": 16, "magnetic_order": "none"}, "notes_on_the_results": {"notes": ["By Löwdin's projections, S1's p orbital along the axis of Vzz holds 1.22 electrons, and the two across it 1.67 each on average; S2's p orbital along the axis of Vzz holds 1.18 electrons, and the two across it 1.69 each on average; S3's p orbital along the axis of Vzz holds 1.20 electrons, and the two across it 1.68 each on average. These counts move charge from anions to cations, so they compare only between sites with like neighbours, and to about 0.03 electron. In our tests such counts followed large changes of a gradient, but not always those of about 10%.", "Where the asymmetry is near 1, Vzz's sign and axis say little.", "The remaining notes are on the crystal's structure and ground state.", "The crystal's relaxation moved far from the starting structure."]}, "run_times": {"this_property": ["r²SCAN+rVV10 single point with electric field gradients (28 atoms, 60 k-points): 16 s on 16 vCPUs (AMD EPYC).", "r²SCAN+rVV10 single point (28 atoms, 60 k-points): 29 s on 16 vCPUs (AMD EPYC).", "Together these used 12 vCPU-minutes."]}}